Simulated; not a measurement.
{"subject": "anatase TiO₂ with Zr on 3.12% of the Ti sites (9.1×10²⁰ cm⁻³)", "series": ["Dopants on 3.12% of the Ti sites of anatase TiO₂ (9.1×10²⁰ cm⁻³)", "Zr on Ti in anatase TiO₂"], "host": {"name": "anatase TiO₂", "space_group": "I4_1/amd", "conventional_vectors_ang": {"a": [3.778, 0.0, 0.0], "b": [0.0, 3.778, 0.0], "c": [0.0, 0.0, 9.58]}, "about": "Its lattice was relaxed beforehand in our DFT code, with r²SCAN.", "conduction_edge_at": "Γ", "valence_edge_at": "0.86 of the way from Γ to X"}, "cell": {"about": "One neutral dopant in a periodic cell with the undoped lattice, so the dopants form an ordered array, all of them substitutional, with no pairs, clusters or compensating defects. It doesn't show whether so much can be dissolved, or how much of it would be active in a real sample. In particular, one neutral dopant can't form a negative DX centre by taking another's electron.", "formula": "Ti31O64Zr", "nearest_dopants_apart_ang": 10.7, "vectors_ang": [[-7.555, -7.555, 0.0], [7.555, -7.555, 0.0], [0.0, -7.555, 9.58]]}, "structure": {"method": "r²SCAN in VASP 6.6.1 (our patched build), on a k-mesh of 3×3×3, through Γ, with our own optimiser. PBEsol first relaxed 6 starts with no symmetry in a cell of 96 atoms: the dopant on its site, with its neighbours moved out or in, with a bond broken in either of two ways, and shaken. r²SCAN then relaxed the lowest few there, each with the symmetry that it nearly had, and the best once more with no symmetry and a bond stretched. A form with less symmetry is taken only if it's lower by about 0.03 eV. In r²SCAN, a dopant whose valence differs from the replaced atom's began with a moment, and unless one is given lost it, or was lower without it. A hybrid's own relaxation, which wasn't run, might trap a carrier that this leaves free.", "site": "Ti site, beside 6 O", "point_group": "-42m", "keeps_the_site's_symmetry": true, "dopant's_move_ang": 0.0, "bonds_ang": ["O 2.026", "O 2.026", "O 2.026", "O 2.026", "O 2.112", "O 2.112"], "the_replaced_atom's_bonds_ang": ["O 1.932", "O 1.932", "O 1.932", "O 1.932", "O 1.988", "O 1.988"], "atoms_near_the_dopant_ang": ["Zr 0.000 0.000 0.000", "O 0.000 -1.968 -0.480", "O 1.968 0.000 0.480", "O -1.968 0.000 0.480", "O 0.000 1.968 -0.480", "O 0.000 0.000 -2.112", "O 0.000 0.000 2.112", "Ti -1.918 0.000 2.450", "Ti 0.000 1.918 -2.450", "Ti 0.000 -1.918 -2.450", "Ti 1.918 0.000 2.450", "Ti 0.000 -3.816 -0.015", "Ti -3.816 0.000 0.016", "Ti 3.816 0.000 0.016", "Ti 0.000 3.816 -0.015", "O 1.905 -1.893 2.812", "O 1.893 -1.905 -2.812", "O -1.905 1.893 2.812", "O -1.893 1.905 -2.812", "O -1.893 -1.905 -2.812", "O -1.905 -1.893 2.812", "O 1.893 1.905 -2.812", "O 1.905 1.893 2.812"]}, "lattice_strain": {"method": "r²SCAN in VASP 6.6.1 (our patched build): the doped cell's stress, less the undoped cell's and corrected for the plane waves' cutoff and the forces left on its atoms, over the host's stiffness. This is the strain that would free the cell, to first order, averaged over the dopant's orientations. It includes the free carriers' own effect. The bands below are at the undoped lattice, and the gap's further change is the undoped host's under this strain, in r²SCAN.", "known_error": "Against measured lattices, for 17 dopants in Si, Ge, diamond, GaAs, GaSb and two oxides, the median error in the strain over the dopants' density was 0.25 Å³, or 9%, with every sign right, which passed our check. In those oxides, Nb's in SrTiO₃ was 1% too large, and Sn's in In₂O₃ 37% too small. It has no layered host.", "mean_linear_strain_percent": 0.267, "by_axis_percent": {"across c": 0.176, "along c": 0.448}, "linear_strain_over_the_dopants'_density_ang3": 2.92, "gap's_further_change_eV": 0.001}, "bands": {"method": "Each method is a self-consistent run in VASP 6.6.1 (our patched build) on the structure above, with a Gaussian smearing of 0.08 eV and no spin–orbit coupling. Our own script unfolds its orbitals by projecting them on the host's Bloch states. A doped cell's band edge is where most of the weight of the host's edge state has gone, so the dopant's own states may lie in the gap beyond it. Where the dopant splits degenerate states, an edge or valley is the mean of those that fold onto one k-point of the cell. Changes are from the same cell with no dopant, and an edge's own shift is against the mean potential at the cores of the host's atoms beyond the dopant's neighbours. A share on an atom is that of the weight within all the atoms' spheres. Carriers count as free where over half of their orbital (or 35%, if that gives a whole number of them) lies on the host's few states nearest the edge, or nearly all on its nearest dozen, and the edge itself holds some. Two filled orbitals that share one such state evenly count as one. The plane waves reach 430 eV, with the PAW files O_GW, Ti_sv and Zr_sv. The array folds host states near the conduction edge onto each other, and the dopant's self-consistent potential mixes them. The scattering potential is the root-mean-square matrix element between those that first become nearly level, about 0.12 eV from the edge and 0.66 Å⁻¹ apart, times the cell's volume. Where a second band is nearly level at the same wavevector, the mean includes the element with it too, which may be zero by symmetry. In the Born approximation the rate of scattering between them goes as its square. It isn't a mobility, and says nothing of scattering between other states. It's left out where the dopant mixes them strongly with further levels.", "known_error": "For 11 isovalent dopants in tetrahedral hosts and In₂O₃, HSE06's change of gap, with the lattice free, always had the measured sign, and a median error of 0.02 eV, or 18% (15 to 34% in the meta-GGAs). It missed our check on the differences between one host's dopants. In our tests on F in ZnO and Al in Si, a cutoff of 620 eV with finer grids moved the meta-GGAs' change of gap, Fermi level and mass by at most 1%. For Al in 54 atoms of Si, a finer k-mesh moved HSE06's by 3%, 1% and under 1%. The array's shape matters. For 147 dopants in two shapes of cell, scaled to one concentration, r²SCAN's change of gap differed by a median of 0.012 eV (28% of it), and for one in ten by over 0.04 eV, or more than its own size.", "r²SCAN, a meta-GGA": {"k_mesh": "4×4×4, shifted off Γ", "spin": "It was run without spin.", "outcome": "It gives no free carriers.", "undoped_gap_eV": 2.548, "gap_change_eV": 0.032, "conduction_edge": {"shift_eV": 0.019, "weight_kept_percent": 97, "on_the_dopant_percent": 0.6}, "valence_edge": {"shift_eV": -0.012, "weight_kept_percent": 99, "on_the_dopant_percent": 0.1}, "gap_between_the_cell's_filled_and_empty_bands_at_the_k_points_run_eV": 2.571, "conduction_band_at_the_level_that_one_electron_for_each_dopant_would_reach": {"slope_over_the_undoped_band's": 1.0, "at_each_pair_of_k_points": [1.0, 0.99, 1.0, 1.0], "with_only_the_seven_nearest_put_down_to_the_array": 1.0, "with_the_array's_own_slowing": 0.98, "weight_kept_percent": 96, "on_the_dopant_percent": 0.5, "mostly_in_its_shell": "d", "on_the_replaced_atom_when_undoped_percent": 3.0}, "scattering_potential_for_electrons_eV_ang3": 37.0}, "TASK, a meta-GGA made for band gaps": {"k_mesh": "4×4×4, shifted off Γ", "spin": "It was run without spin.", "outcome": "It gives no free carriers.", "undoped_gap_eV": 2.99, "gap_change_eV": 0.037, "conduction_edge": {"shift_eV": 0.026, "weight_kept_percent": 97, "on_the_dopant_percent": 0.5}, "valence_edge": {"shift_eV": -0.011, "weight_kept_percent": 99, "on_the_dopant_percent": 0.1}, "gap_between_the_cell's_filled_and_empty_bands_at_the_k_points_run_eV": 3.018, "conduction_band_at_the_level_that_one_electron_for_each_dopant_would_reach": {"slope_over_the_undoped_band's": 1.0, "at_each_pair_of_k_points": [1.0, 0.99, 1.0, 1.0], "with_only_the_seven_nearest_put_down_to_the_array": 1.0, "with_the_array's_own_slowing": 0.98, "weight_kept_percent": 96, "on_the_dopant_percent": 0.4, "on_the_replaced_atom_when_undoped_percent": 3.0}, "scattering_potential_for_electrons_eV_ang3": 38.0}, "LAK, a meta-GGA made for gaps and bonding": {"k_mesh": "4×4×4, shifted off Γ", "spin": "It was run without spin.", "outcome": "It gives no free carriers.", "undoped_gap_eV": 2.745, "gap_change_eV": 0.031, "conduction_edge": {"shift_eV": 0.019, "weight_kept_percent": 97, "on_the_dopant_percent": 0.6}, "valence_edge": {"shift_eV": -0.012, "weight_kept_percent": 99, "on_the_dopant_percent": 0.1}, "gap_between_the_cell's_filled_and_empty_bands_at_the_k_points_run_eV": 2.768, "conduction_band_at_the_level_that_one_electron_for_each_dopant_would_reach": {"slope_over_the_undoped_band's": 1.0, "at_each_pair_of_k_points": [1.0, 0.99, 1.0, 1.0], "with_only_the_seven_nearest_put_down_to_the_array": 1.0, "with_the_array's_own_slowing": 0.98, "weight_kept_percent": 96, "on_the_dopant_percent": 0.5, "mostly_in_its_shell": "d", "on_the_replaced_atom_when_undoped_percent": 3.0}, "scattering_potential_for_electrons_eV_ang3": 36.0}, "no_result": {"HSE06": "It wasn't run in this cell."}, "agreement": "The methods agree on the number of free carriers. At the undoped lattice the gap widens in r²SCAN, TASK and LAK."}, "run_times": ["PBEsol relaxation of a doped cell in VASP, 6 runs (96 atoms): 792 to 1,774 s each on 8 vCPUs (Intel Xeon).", "r²SCAN relaxation of a doped cell in VASP, 2 runs (96 atoms): 908 to 5,985 s each on 32 vCPUs (AMD EPYC).", "r²SCAN stress of the doped cell in VASP (96 atoms): 2,059 s on 32 vCPUs (AMD EPYC).", "r²SCAN stress of the undoped cell in VASP (96 atoms): 2,787 s on 32 vCPUs (AMD EPYC).", "r²SCAN bands of the doped cell in VASP (96 atoms): 2,220 s on 32 vCPUs (Intel Xeon).", "r²SCAN bands of the undoped cell in VASP (96 atoms): 1,508 s on 32 vCPUs (AMD EPYC).", "TASK bands of the doped cell in VASP (96 atoms): 3,409 s on 32 vCPUs (Intel Xeon).", "TASK bands of the undoped cell in VASP (96 atoms): 3,319 s on 32 vCPUs (AMD EPYC).", "LAK bands of the doped cell in VASP (96 atoms): 1,824 s on 32 vCPUs (Intel Xeon).", "LAK bands of the undoped cell in VASP (96 atoms): 1,827 s on 32 vCPUs (AMD EPYC)."]}